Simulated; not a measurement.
{"formula": "MnCu6Au12", "space_group": "R-3", "property": "Bader charges", "method": {"name": "r²SCAN, with Bader's analysis of the density", "program": "our DFT code", "known_error": "In our tests on over 100 crystals, our DFT code's and VASP's mean charges of an element differed by 0.01 e in the median, and by about 0.3 e at most, in perchlorates, where our DFT code's match a calculation with all the electrons."}, "notes": ["A Bader charge is not an oxidation state: in a salt it's usually smaller, and in an alloy it also counts how the atoms share the space.", "Our own script averages the atoms' charges, and gives any maximum of the density on a bond between two like atoms of a non-metal or metalloid to those atoms.", "Electrons between the atoms, as in an electride, count as an atom's unless the density has a maximum there.", "The values leave out spin–orbit coupling.", "The remaining notes are on the crystal's structure and ground state.", "r²SCAN can give a metal moments that are too large, or that the real one lacks, and can choose the wrong order."], "caution": "The crystal's structure or ground state is in some doubt; see the notes after the results.", "structure": {"cell": {"a": 12.241, "c": 6.873}, "sites": [["Mn", "3a", 0, 0, 0], ["Cu", "18f", 0.0332, 0.283, 0.3288], ["Au", "18f", 0.0049, 0.1389, 0.6633], ["Au", "18f", 0.065, 0.5585, 0.6705]], "relaxed_in": "r²SCAN", "starting_structure": "a calculated one from the Alexandria database"}, "values": {"mean_charges_e": {"Mn": 1.1, "Cu": 0.36, "Au": -0.27}, "mean_basin_volumes_Å3": {"Mn": 10.8, "Cu": 11.5, "Au": 18.1}}, "ground_state": {"method": "r²SCAN", "program": "our DFT code", "energy_above_hull_meV_per_atom": 27, "magnetic_order": "antiferromagnetic"}, "notes_on_the_results": {"notes": ["The remaining notes are on the crystal's structure and ground state.", "A non-collinear magnetic order, of which none was calculated, is likely to be lower."]}, "run_times": {"this_property": ["Our DFT code, r²SCAN single point with Bader charges (38 atoms, 160 k-points, spin-polarised): 41 min on 16 vCPUs (Intel Xeon)."]}}